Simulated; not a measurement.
{"material": "amorphous SiO₂/largely crystalline HfO₂ with an oxide layer of 50% Ba and 50% Li", "family": "dipole layers between amorphous silica and largely crystalline hafnia", "design": {"dopant": "Li", "codopant": "Ba", "share": 50}, "added_cations_1e14_per_cm2": {"Ba": 3.63, "Li": 3.63}, "method": "Learned potentials made this structure. NEP89 quenched the two films, and PET-MAD relaxed them, and then, with every mass set to 25 u, melted the middle of the stack at 5000 K, held it at 3200 K for 4.5 ps, cooled it to 1400 K in 9 ps and then to 100 K, and relaxed it. r²SCAN at 500 eV (PAW, Γ point, dipole correction) then relaxed it for up to 12 steps, towards 0.12 eV/Å. Atoms tagged 0 stayed where the potentials put them, and those tagged 2 moved as one body. The undoped stacks' and crystalline oxides' values were calculated beforehand in the DFT code, with the same PAW files. A threshold shift is the vacuum step of a blank, which is the same stack with a layer of HfO₂, less this stack's.", "check_against_measurements": "This method missed its check: for six elements, differences between mean shifts were 0.32 V off, where 0.25 was allowed and predicting no change gives 0.44. That supports a large change's direction, and not its size. The other quantities are unchecked. No measured shift was compared for Ba. No measured shift was compared for Li.", "limits": "There is no silicon channel, gate metal or fixed charge, and the layer was put at the interface by hand. The potentials have no explicit long-range electrostatics. PET-MAD's energies favour large dipoles more than r²SCAN's do, so it probably exaggerates differences between layers. The slab's free faces can set its gap. The melt's height is fixed by an assumed volume for each oxide, which the added thickness mostly repeats.", "note": "This is one small glass. Its step scatters from glass to glass by 0.6 to 1.2 V, depending on the layer, so only the mean of many is a prediction. A state's shares are as the DFT code divides it among the atoms, and another division would give other shares.", "zero_of_the_shifts": "The blank only adds HfO₂ to HfO₂, which should shift nothing, yet its vacuum step lies 0.26 ± 0.05 V from that of the stack with no layer, for an unknown cause. So the zero of these shifts is unsure by about that much, and those from the blank were mostly more negative than the measured ones.", "threshold_shift_of_all_cells_V": {"mean": -1.158, "standard_error": 0.077, "cells": 126, "mean_from_the_stack_with_no_layer": -0.893}, "r2SCAN": {"vacuum_step_hafnia_less_silica_eV": -0.781, "slab_gap_eV": 4.058, "highest_filled_state_shares": {"O": 0.92, "Si": 0.01, "Hf": 0.04, "Li": 0.0, "Ba": 0.03}, "lowest_empty_state_shares": {"O": 0.39, "Si": 0.0, "Hf": 0.61, "Li": 0.0, "Ba": 0.0}, "threshold_shift_V": 0.047, "largest_force_left_eV_per_angstrom": 0.081, "dopants": {"Ba": {"effective_coordination_number": 5.3, "oxygen_bond_angstrom": 2.737, "share_of_its_oxygens_on_Si": 0.68, "share_of_its_oxygens_on_Hf": 0.47}, "Li": {"effective_coordination_number": 3.77, "oxygen_bond_angstrom": 1.984, "share_of_its_oxygens_on_Si": 0.71, "share_of_its_oxygens_on_Hf": 0.29}}, "Si_O_Si_bridges": 42, "oxygens_on_one_Si": 12, "O_O_bonds": 0}, "structure_from_the_learned_potentials": {"cell_angstrom": [10.5, 10.5, 29.0], "elements": "O O Si O O O O O O O Si O O O Si Si O O Si Si O O Si Si O O Si O Si Si O Si Si Si Si Si O Si Si O Si O Si O O O O O Si O O O O O O Si O O O O O O O Si O O Si O O O O O O Hf Hf Hf O O O Hf O O O O O Hf O O O Hf Hf Hf O O O Hf O O O O O Hf O O O O O O O Hf O O O O Hf O Hf O O Hf Hf O O O Hf O O O O O Hf O Hf Hf Hf Hf O Hf O O O Hf O Hf O Li Ba Ba O Li Li Li O O O O Ba Ba", "tags": "10100010110100101111011010000011100011111111101011110000100000100001011122112221211122111112122221211212212122121111121221112222222111121112222111111111111111", "positions_angstrom": [[0.01, 4.086, 11.054], [10.096, 2.97, 6.34], [4.744, 8.612, 11.258], [10.276, 7.886, 8.463], [8.275, 9.634, 7.82], [0.673, 5.413, 7.582], [7.853, 3.508, 10.648], [6.567, 9.819, 5.675], [4.329, 5.128, 13.522], [8.311, 10.273, 16.11], [7.968, 6.648, 6.689], [8.098, 10.292, 12.7], [10.433, 0.871, 7.885], [6.603, 4.826, 8.681], [8.224, 6.269, 12.421], [10.237, 1.318, 6.33], [4.497, 7.198, 12.054], [8.219, 7.634, 16.012], [9.199, 8.864, 16.231], [1.37, 4.933, 10.94], [8.426, 7.992, 5.833], [6.354, 8.77, 11.363], [4.068, 0.96, 12.619], [3.906, 7.888, 8.239], [6.763, 6.094, 13.146], [9.047, 0.356, 5.706], [1.273, 0.52, 8.716], [5.052, 3.951, 6.86], [8.095, 9.594, 6.207], [8.754, 8.41, 8.772], [2.632, 1.209, 13.333], [5.282, 5.78, 12.46], [3.192, 2.569, 10.045], [2.573, 0.771, 6.176], [4.541, 2.48, 7.31], [5.128, 10.182, 6.34], [4.09, 9.843, 12.097], [1.299, 7.655, 15.118], [0.415, 5.112, 13.668], [7.969, 6.008, 10.827], [6.987, 4.813, 10.247], [8.644, 9.064, 10.247], [7.905, 9.076, 11.727], [3.945, 1.844, 11.268], [2.67, 4.059, 10.507], [2.347, 10.496, 7.611], [2.063, 8.059, 13.794], [4.578, 6.407, 8.09], [9.429, 3.131, 10.282], [1.208, 6.234, 9.992], [5.614, 4.928, 11.108], [9.605, 1.672, 10.823], [7.896, 7.128, 8.258], [5.435, 1.147, 7.022], [3.135, 2.264, 6.514], [9.962, 4.317, 7.302], [8.641, 7.825, 12.517], [4.354, 2.448, 8.917], [2.32, 7.533, 8.0], [6.473, 6.124, 6.332], [8.878, 5.3, 6.579], [1.109, 0.936, 5.495], [4.185, 8.47, 9.749], [0.96, 6.769, 8.476], [9.624, 3.639, 8.749], [4.681, 8.892, 7.225], [5.628, 5.337, 7.483], [1.881, 1.898, 9.385], [3.78, 10.468, 5.416], [0.646, 3.612, 14.109], [0.063, 8.714, 15.372], [0.879, 10.049, 9.892], [5.608, 5.624, 21.573], [6.862, 2.122, 23.155], [8.564, 0.588, 18.005], [5.873, 2.1, 19.408], [8.331, 5.626, 21.76], [5.608, 2.123, 21.572], [5.57, 0.374, 23.529], [8.125, 3.888, 17.631], [5.569, 7.379, 23.529], [9.324, 5.338, 13.165], [9.944, 0.399, 19.772], [9.729, 2.241, 17.837], [0.316, 3.875, 23.521], [9.447, 7.375, 22.048], [9.402, 5.506, 17.74], [2.715, 3.44, 16.236], [4.529, 0.372, 19.888], [0.355, 8.929, 19.45], [5.789, 9.004, 19.495], [6.865, 9.121, 23.155], [1.431, 7.093, 19.125], [3.083, 2.125, 21.769], [5.611, 9.12, 21.571], [9.445, 3.875, 22.047], [0.316, 0.374, 23.522], [4.32, 7.451, 19.933], [8.332, 9.124, 21.761], [6.916, 3.85, 19.529], [8.066, 3.837, 15.7], [4.195, 7.377, 22.059], [7.158, 2.008, 17.719], [8.012, 7.373, 23.578], [2.757, 3.875, 23.581], [4.402, 3.781, 19.889], [5.569, 3.877, 23.53], [2.146, 1.795, 18.748], [8.01, 3.875, 23.573], [1.607, 9.124, 23.154], [4.632, 9.092, 17.774], [0.315, 7.374, 23.522], [3.95, 5.618, 18.035], [2.128, 9.446, 18.683], [5.7, 5.535, 19.289], [9.659, 9.169, 17.81], [0.391, 2.356, 19.459], [0.358, 5.619, 21.565], [6.568, 5.23, 17.477], [1.609, 5.622, 23.153], [6.864, 5.625, 23.154], [6.774, 7.328, 19.171], [4.577, 2.156, 17.85], [7.101, 0.081, 19.318], [9.446, 0.376, 22.049], [3.08, 9.127, 21.769], [2.756, 0.375, 23.584], [3.081, 5.626, 21.767], [0.355, 2.123, 21.567], [8.012, 0.373, 23.576], [4.196, 0.376, 22.06], [9.591, 7.413, 19.983], [1.805, 1.959, 14.997], [10.493, 5.653, 19.383], [3.135, 7.537, 18.167], [4.197, 3.877, 22.057], [1.41, 4.201, 19.045], [3.395, 0.38, 17.958], [9.586, 3.874, 19.976], [0.357, 9.12, 21.567], [8.328, 2.124, 21.76], [1.609, 2.124, 23.153], [2.755, 7.375, 23.582], [3.114, 3.674, 18.146], [0.186, 1.021, 14.685], [7.723, 6.809, 17.624], [6.16, 9.575, 14.69], [0.752, 9.928, 12.541], [2.836, 0.603, 16.127], [2.969, 6.573, 13.176], [9.567, 0.26, 9.764], [9.106, 5.86, 15.758], [2.252, 7.51, 16.404], [5.294, 1.223, 13.612], [1.47, 5.545, 12.467], [0.527, 6.179, 14.895], [5.376, 3.794, 15.4], [8.812, 2.25, 13.663]]}, "structure_after_r2SCAN": {"cell_angstrom": [10.5, 10.5, 29.0], "elements": "O O Si O O O O O O O Si O O O Si Si O O Si Si O O Si Si O O Si O Si Si O Si Si Si Si Si O Si Si O Si O Si O O O O O Si O O O O O O Si O O O O O O O Si O O Si O O O O O O Hf Hf Hf O O O Hf O O O O O Hf O O O Hf Hf Hf O O O Hf O O O O O Hf O O O O O O O Hf O O O O Hf O Hf O O Hf Hf O O O Hf O O O O O Hf O Hf Hf Hf Hf O Hf O O O Hf O Hf O Li Ba Ba O Li Li Li O O O O Ba Ba", "tags": "10100010110100101111011010000011100011111111101011110000100000100001011122112221211122111112122221211212212122121111121221112222222111121112222111111111111111", "positions_angstrom": [[-0.036, 4.014, 11.037], [10.096, 2.97, 6.34], [4.63, 8.574, 11.228], [10.276, 7.886, 8.463], [8.275, 9.634, 7.82], [0.673, 5.413, 7.582], [7.802, 3.508, 10.643], [6.567, 9.819, 5.675], [4.179, 5.122, 13.485], [7.871, 10.092, 15.925], [7.968, 6.648, 6.689], [7.806, 10.293, 12.614], [10.433, 0.871, 7.885], [6.603, 4.826, 8.681], [8.07, 6.3, 12.387], [10.237, 1.318, 6.33], [4.335, 7.166, 12.005], [7.773, 7.461, 15.812], [8.761, 8.686, 16.05], [1.306, 4.886, 10.927], [8.426, 7.992, 5.833], [6.243, 8.649, 11.232], [3.873, 0.904, 12.599], [3.906, 7.888, 8.239], [6.601, 6.168, 13.091], [9.047, 0.356, 5.706], [1.273, 0.52, 8.716], [5.052, 3.951, 6.86], [8.095, 9.594, 6.207], [8.754, 8.41, 8.772], [2.379, 1.126, 13.187], [5.142, 5.761, 12.429], [3.177, 2.566, 10.037], [2.573, 0.771, 6.176], [4.541, 2.48, 7.31], [5.128, 10.182, 6.34], [4.011, 9.794, 12.096], [0.935, 7.56, 14.957], [0.191, 4.997, 13.586], [7.858, 6.032, 10.793], [6.919, 4.803, 10.252], [8.591, 9.066, 10.239], [7.746, 9.056, 11.667], [3.9, 1.821, 11.266], [2.634, 4.048, 10.498], [2.347, 10.496, 7.611], [1.681, 7.973, 13.624], [4.578, 6.407, 8.09], [9.366, 3.098, 10.26], [1.165, 6.208, 9.996], [5.531, 4.886, 11.099], [9.49, 1.615, 10.747], [7.896, 7.128, 8.258], [5.435, 1.147, 7.022], [3.135, 2.264, 6.514], [9.962, 4.317, 7.302], [8.519, 7.844, 12.488], [4.354, 2.448, 8.917], [2.32, 7.533, 8.0], [6.473, 6.124, 6.332], [8.878, 5.3, 6.579], [1.109, 0.936, 5.495], [4.078, 8.506, 9.727], [0.96, 6.769, 8.476], [9.624, 3.639, 8.749], [4.681, 8.892, 7.225], [5.628, 5.337, 7.483], [1.871, 1.895, 9.373], [3.78, 10.468, 5.416], [0.329, 3.477, 13.98], [-0.354, 8.548, 15.226], [0.831, 10.03, 9.848], [5.052, 5.416, 21.4], [6.307, 1.914, 22.982], [8.057, 0.386, 17.841], [5.347, 1.893, 19.248], [7.775, 5.418, 21.587], [5.053, 1.914, 21.4], [5.015, 0.165, 23.356], [7.627, 3.696, 17.521], [5.013, 7.171, 23.356], [9.121, 5.294, 13.077], [9.392, 0.194, 19.595], [9.221, 2.029, 17.66], [-0.24, 3.666, 23.348], [8.891, 7.166, 21.875], [8.864, 5.341, 17.587], [2.268, 3.278, 16.086], [3.999, 0.174, 19.725], [-0.173, 8.72, 19.287], [5.272, 8.803, 19.336], [6.309, 8.913, 22.982], [0.87, 6.893, 18.868], [2.527, 1.917, 21.596], [5.056, 8.911, 21.398], [8.89, 3.666, 21.874], [-0.239, 0.166, 23.349], [3.79, 7.258, 19.777], [7.777, 8.915, 21.588], [6.368, 3.65, 19.391], [7.634, 3.682, 15.582], [3.639, 7.169, 21.886], [6.651, 1.815, 17.568], [7.457, 7.164, 23.405], [2.202, 3.666, 23.408], [3.854, 3.572, 19.729], [5.014, 3.668, 23.357], [1.615, 1.599, 18.581], [7.454, 3.666, 23.4], [1.052, 8.915, 22.981], [4.128, 8.91, 17.627], [-0.24, 7.166, 23.349], [3.408, 5.427, 17.903], [1.612, 9.25, 18.561], [5.157, 5.336, 19.123], [9.171, 8.967, 17.636], [-0.14, 2.157, 19.289], [-0.197, 5.41, 21.392], [6.037, 5.002, 17.327], [1.053, 5.414, 22.98], [6.309, 5.416, 22.981], [6.237, 7.12, 18.989], [4.063, 1.956, 17.7], [6.574, -0.137, 19.131], [8.89, 0.167, 21.876], [2.525, 8.919, 21.596], [2.201, 0.167, 23.411], [2.526, 5.418, 21.594], [-0.2, 1.914, 21.394], [7.456, 0.165, 23.403], [3.641, 0.167, 21.887], [9.059, 7.211, 19.816], [1.44, 1.811, 14.832], [9.963, 5.456, 19.218], [2.628, 7.358, 18.025], [3.642, 3.669, 21.884], [0.856, 3.99, 18.862], [2.874, 0.179, 17.816], [9.028, 3.667, 19.784], [-0.198, 8.911, 21.394], [7.773, 1.915, 21.587], [1.054, 1.916, 22.98], [2.199, 7.166, 23.409], [2.586, 3.481, 18.006], [-0.17, 0.879, 14.504], [7.219, 6.603, 17.442], [5.744, 9.334, 14.624], [0.441, 9.865, 12.405], [2.393, 0.416, 15.966], [2.774, 6.541, 13.133], [9.48, 0.276, 9.604], [8.663, 5.634, 15.608], [1.942, 7.472, 16.2], [5.022, 1.166, 13.676], [1.343, 5.435, 12.474], [0.269, 6.034, 14.835], [4.939, 3.49, 15.3], [8.425, 2.161, 13.572]]}, "run_times": ["melt and quench of 2 cells with the learned potential PET-MAD, 64 runs (158 atoms): 1,966 to 4,964 s each on 4 vCPUs (AMD EPYC, Intel Xeon).", "r²SCAN relaxation, 126 runs (158 atoms): 101 to 1,729 s each on 16 vCPUs (AMD EPYC, Intel Xeon).", "HSE06 single point, 4 runs (158 atoms): 410 to 620 s each on 16 vCPUs (AMD EPYC)."]}